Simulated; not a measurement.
{"conductor": "CoSi2 (fluorite)", "boundary": "Σ5 (310)[001] symmetric tilt boundary", "disorientation_deg": 36.9, "guest": "B as an interstitial", "series": ["The resistance that guests add to the Σ5 (310)[001] symmetric tilt boundary of CoSi2 (fluorite)", "The resistance that B adds to conductors' grain boundaries"], "method": "Landauer transmission at zero bias between two semi-infinite perfect crystals, from plane-wave PAW DFT in our DFT code, in r²SCAN, PBEsol and LAK (the meta-GGA of Lebeda, Aschebrock and Kümmel), all on one structure. The junction's potential comes from a slab of 352 atoms, with about 15 Å or more of each crystal, k-points that span 38 Å or more, a Gaussian smearing of 0.1 eV and no search for lower electronic states. Each crystal's potential comes from a bulk run of its own. The plane waves fade out smoothly around 510 eV in r²SCAN, 390 eV in PBEsol and 570 eV in LAK. The conductance per area, G, is averaged over the electrons' energies at 300 K, with the atoms at rest, and is summed over 310 inequivalent k-points in r²SCAN, which the program refined. With G₁ and G₂ the perfect crystals' ballistic conductances, the specific resistance is 1/G − (1/G₁ + 1/G₂)/2, a formula that takes the arriving electrons' directions to be randomised. 1 fΩ m² is 10⁻¹⁵ Ω m². Those sizes and methods are of the cell with 1.12 guests per nm². The clean boundary has the same cutoffs, in its own repeat.", "structure_found_by": "The clean boundary is flat, ordered and at 0 K. 6,984 trials on interatomic potentials, ranked by the learned potential PET-MAD, proposed its forms, at the crystal's own composition. r²SCAN relaxed the best in a periodic bicrystal, whose boundaries are about 12 Å apart, and this is the lowest that ended soundly, or the simplest that ties with it. It was then set between two perfect crystals at r²SCAN's lattice, which were held at the offset of that bicrystal's grains, and r²SCAN relaxed the 19 Å between them again, in a slab with about 7 Å or more of each. At 1.12 guests per nm², a learned potential proposed the guest's sites, r²SCAN relaxed 6 of them, and the lowest sound one was taken. Every cell was relaxed as a bicrystal with guests at one of its two boundaries, whose grains could part and slide, and then between perfect crystals as the clean one was. The guests are an ordered array, and not a random one. The dilute guest had no moment over 0.1 μB, so no cell has spin.", "tests": "On 15 ordered grain boundaries in 11 conductors, 25 Å of each crystal in the slab changed the resistance by at most 0.5%. Relaxing a region about 10 Å thicker around each of those boundaries changed its resistance by at most 2%. As a second code, SIESTA with TBtrans repeated 200 of our smaller ordered boundaries in PBEsol, on the same structures and by the same formula. Of those, 95 had a guest, and 183 were drawn at random. It gave no result on 2 more. Our DFT code's whole resistance differed from SIESTA's by a median 1.3%, and by at most 20%. In seven null tests, in which the guest was the host's own atom in a shaken supercell, the resistance came within 1.5% of the clean boundary's, and our margin for a real change is twice that. Without the refined run, what the guests add in the main method moved by a median 0.2% of the clean boundary's resistance, and by at most 3%, in 51 cells of 19 cases. A null test at copper's coherent twin was then 3.6% off, so without that run the margin is 7% at a boundary that reflects under a tenth.", "lab_check": "We found no usable measurement of what a known amount of an impurity adds to a boundary's resistance. On elemental metals' clean boundaries this method missed its lab check, as in earlier studies, since real polycrystals resisted up to several times as much.", "doubts": ["Some of these results are doubtful; see the notes after them."], "the_dilute_site": {"about": "In r²SCAN, PBEsol and RPBE, on r²SCAN's structures, scaled to each method's lattice, at a fixed length and at 0 K. A negative energy favours the boundary over the guest's lowest such site in the bulk. In 20 tests, twice the area moved such an energy by about 0.04 eV on average (3 to 6% of the mean size), and by 0.2 eV at most. The lab check above isn't of these energies.", "sort": "an added atom", "distance_from_the_boundary's_plane_A": 0.03, "segregation_energy_eV": {"r²SCAN": -1.08, "PBEsol": -0.88, "RPBE": -1.03}}, "by_coverage": [{"guests_per_nm2": 1.12, "guests'_spacing_along_their_rows_and_between_those_A": [8.4, 10.6], "doubts": ["Some of these results are doubtful; see the notes after them."], "results": {"r²SCAN": {"specific_resistance_fOhm_m2": 2.79, "conductance_per_fOhm_m2": 0.247, "perfect_crystal's_ballistic_conductance_per_fOhm_m2": 0.795, "percent_of_channels_reflected": 68.9, "program's_estimate_of_the_k_sum's_error_in_the_conductance_percent": 0.7}, "PBEsol": {"specific_resistance_fOhm_m2": 2.61, "conductance_per_fOhm_m2": 0.2602, "perfect_crystal's_ballistic_conductance_per_fOhm_m2": 0.809, "percent_of_channels_reflected": 67.8, "program's_estimate_of_the_k_sum's_error_in_the_conductance_percent": 0.6}, "LAK": {"specific_resistance_fOhm_m2": 2.98, "conductance_per_fOhm_m2": 0.235, "perfect_crystal's_ballistic_conductance_per_fOhm_m2": 0.787, "percent_of_channels_reflected": 70.1, "program's_estimate_of_the_k_sum's_error_in_the_conductance_percent": 0.8}}, "clean_boundary's_specific_resistance_fOhm_m2": {"r²SCAN": 2.35, "PBEsol": 2.23, "LAK": 2.47}, "added_resistance_fOhm_m2": {"r²SCAN": 0.44, "PBEsol": 0.38, "LAK": 0.51}, "added_as_percent_of_the_clean": {"r²SCAN": 19, "PBEsol": 17, "LAK": 21}, "agreement": "All 3 methods with a value have it raise the resistance, by 17% to 21%.", "in_r²SCAN": {"guest's_neighbours_within_1.25_times_its_shortest_bonds_A": {"Si": [2.04, 2.08, 2.11, 2.24, 2.24], "Co": [2.12, 2.12]}, "widening_over_the_clean_boundary_A": 0.03, "grains'_slide_from_the_start_A": 0.08, "largest_change_in_a_distance_under_3.5_A_from_the_start_A": 0.03, "guest's_Bader_charge_e": -1.61}, "notes_on_the_results": {"doubts": ["In r²SCAN and PBEsol and LAK this cell or the clean one lacks the second, refined self-consistent run, so their difference is less sure."]}}], "the_boundary": {"about": "In r²SCAN, for the clean boundary in the periodic bicrystal. A bond joins unlike atoms within 2.88 Å. An atom is disturbed if its neighbours lie, as a root mean square, over a tenth of the shortest bond from their places in either grain.", "lattice_constants_A": [5.316, 5.316, 5.316], "energy_J_m2": 1.29, "excess_volume_A3_per_A2": 0.22, "repeat's_area_A2": 89.4, "the_boundary's_plane_is": "no mirror or glide plane", "disturbed_atoms_per_nm2": 56.0, "net_bonds_missing_per_nm2": 7.8, "shortest_distances_A": {"bicrystal": {"Co–Co": 2.49, "Co–Si": 2.18, "Si–Si": 2.38}, "bulk": {"Co–Co": 3.76, "Co–Si": 2.3, "Si–Si": 2.66}}}, "structure_at_1.12_guests_per_nm2": {"guest's_place_among_the_atoms_between_counted_from_0": 64, "repeat_in_the_plane_A": [[10.6311, 0.0, 0.0], [0.0, 8.4046, 0.0]], "lower_crystal": {"fills_the_heights_below_A": 3.241, "vectors_A": [[-5.3155, 0.0, 0.0], [0.0, -8.4046, 0.0], [2.6578, -2.5214, 0.8405]], "atoms_A": [["Co", -0.011, 6.867, 1.14], ["Si", 1.318, 6.026, 2.821], ["Si", 3.976, 4.345, 6.183]]}, "atoms_between_A": [["Si", 6.635, 3.504, 3.669], ["Si", 1.324, 3.5, 3.667], ["Si", 3.977, 3.505, 3.665], ["Si", 9.286, 3.502, 3.67], ["Co", 7.96, 7.71, 3.655], ["Co", 2.649, 7.709, 3.662], ["Si", 9.279, 0.992, 4.495], ["Si", 3.984, 0.98, 4.506], ["Si", 6.629, 0.982, 4.508], ["Si", 1.324, 0.989, 4.499], ["Co", -0.012, 5.183, 4.498], ["Co", 5.308, 5.186, 4.503], ["Si", 1.316, 6.866, 5.34], ["Si", 6.63, 6.873, 5.34], ["Si", 9.292, 6.87, 5.331], ["Si", 3.982, 6.868, 5.345], ["Co", 2.66, 2.664, 5.354], ["Co", 7.952, 2.662, 5.36], ["Si", 3.989, 4.346, 6.184], ["Si", 9.283, 4.354, 6.176], ["Si", 1.329, 4.353, 6.16], ["Si", 6.637, 4.354, 6.189], ["Co", 5.312, 0.148, 6.209], ["Co", -0.025, 0.155, 6.171], ["Si", 1.321, 1.821, 7.018], ["Co", 2.653, 6.024, 7.032], ["Co", 7.965, 6.053, 7.018], ["Si", 9.277, 1.83, 7.05], ["Si", 3.974, 1.822, 7.043], ["Si", 6.643, 1.833, 7.076], ["Si", 1.308, 7.708, 7.811], ["Co", 0.006, 3.525, 7.841], ["Si", 9.278, 7.743, 7.858], ["Si", 3.997, 7.688, 7.871], ["Si", 6.62, 7.7, 7.898], ["Co", 5.314, 3.528, 7.896], ["Si", 9.331, 5.239, 8.661], ["Si", 1.312, 5.215, 8.692], ["Si", 6.688, 5.18, 8.697], ["Si", 3.944, 5.167, 8.716], ["Co", 2.615, 0.939, 8.726], ["Co", 7.957, 0.977, 8.783], ["Si", 3.912, 2.69, 9.465], ["Si", 1.313, 2.677, 9.494], ["Si", 9.321, 2.67, 9.522], ["Co", -0.005, 6.997, 9.564], ["Co", 5.31, 6.799, 9.64], ["Si", 6.665, 2.753, 9.627], ["Si", 3.995, 0.118, 10.314], ["Co", 8.133, 4.391, 10.373], ["Si", 6.601, 0.11, 10.393], ["Si", 1.273, 0.247, 10.447], ["Co", 2.578, 4.305, 10.479], ["Si", 9.271, 0.27, 10.55], ["Si", 1.389, 6.174, 11.088], ["Si", 9.193, 6.248, 11.126], ["Co", 5.183, 1.892, 11.15], ["Si", 3.899, 6.064, 11.187], ["Si", 6.677, 5.9, 11.207], ["Co", -0.004, 2.069, 11.356], ["Co", 10.625, 4.7, 11.99], ["Co", 6.581, 3.664, 12.296], ["Si", 4.239, 3.807, 12.302], ["Si", 8.826, 3.3, 12.361], ["B", 1.488, 0.994, 12.409], ["Si", 1.762, 3.215, 12.423], ["Co", 2.578, 7.586, 12.426], ["Si", 6.981, 1.384, 12.421], ["Si", 3.519, 1.211, 12.425], ["Co", 7.892, 7.673, 12.448], ["Si", 10.454, 1.601, 13.492], ["Si", 1.302, 5.786, 13.56], ["Si", 9.328, 5.82, 13.57], ["Si", 6.689, 5.784, 13.587], ["Si", 3.892, 5.974, 13.601], ["Co", 5.185, 1.92, 13.666], ["Co", 2.747, 4.111, 14.292], ["Si", 1.415, 8.286, 14.348], ["Si", 9.176, 8.242, 14.385], ["Co", 8.019, 4.162, 14.408], ["Si", 6.596, 0.028, 14.412], ["Si", 4.015, 0.03, 14.472], ["Co", 5.309, 6.702, 15.151], ["Co", 0.027, 6.697, 15.199], ["Si", 1.337, 2.546, 15.273], ["Si", 6.628, 2.546, 15.313], ["Si", 9.232, 2.562, 15.389], ["Si", 3.944, 2.514, 15.43], ["Si", 1.364, 5.008, 16.06], ["Co", 2.595, 0.789, 16.073], ["Co", 7.967, 0.802, 16.077], ["Si", 3.99, 5.023, 16.102], ["Si", 9.3, 5.033, 16.103], ["Si", 6.643, 5.027, 16.104], ["Si", 9.322, 7.543, 16.921], ["Co", 0.016, 3.36, 16.945], ["Si", 6.617, 7.528, 16.926], ["Si", 3.984, 7.536, 16.932], ["Si", 1.295, 7.52, 16.963], ["Co", 5.307, 3.362, 17.005], ["Co", 2.652, 5.857, 17.76], ["Co", 7.97, 5.878, 17.765], ["Si", 1.316, 1.653, 17.79], ["Si", 6.645, 1.655, 17.778], ["Si", 9.294, 1.661, 17.795], ["Si", 3.956, 1.643, 17.799], ["Si", 9.297, 4.185, 18.622], ["Si", 1.325, 4.189, 18.637], ["Co", -0.018, 8.388, 18.63], ["Co", 5.302, 8.379, 18.608], ["Si", 6.66, 4.199, 18.643], ["Si", 3.965, 4.189, 18.651], ["Si", 3.975, 6.698, 19.462], ["Si", 9.293, 6.698, 19.465], ["Si", 6.637, 6.705, 19.464], ["Si", 1.32, 6.696, 19.459], ["Co", 2.643, 2.494, 19.473], ["Co", 7.965, 2.499, 19.471], ["Si", 1.321, 0.811, 20.315], ["Si", 6.632, 0.81, 20.305], ["Si", 3.979, 0.809, 20.311], ["Si", 9.287, 0.816, 20.319], ["Co", -0.011, 5.019, 20.31], ["Co", 5.31, 5.025, 20.311], ["Si", 9.295, 3.337, 21.154], ["Si", 3.978, 3.337, 21.154], ["Si", 1.317, 3.336, 21.156], ["Si", 6.635, 3.338, 21.154], ["Co", 7.964, 7.537, 21.148], ["Co", 2.649, 7.534, 21.146], ["Si", 6.636, 5.86, 21.991], ["Si", 1.319, 5.858, 21.989], ["Si", 9.293, 5.859, 21.991], ["Si", 3.978, 5.858, 21.991], ["Co", 5.306, 1.655, 21.99], ["Co", -0.01, 1.654, 21.995]], "upper_crystal": {"fills_the_heights_above_A": 22.412, "vectors_A": [[5.3155, 0.0, 0.0], [0.0, 8.4046, 0.0], [-2.6578, 2.5214, 0.8405]], "atoms_A": [["Co", 5.306, 8.379, 18.63], ["Si", 3.977, 9.22, 20.31], ["Si", 1.319, 10.901, 23.672]]}}, "notes_on_the_results": {"doubts": ["Few or none of the search's random starts led straight to this form, so a lower one may well exist."]}, "run_times": ["r²SCAN relaxation between two leads, in our DFT code (231 atoms): 19 s on one H200.", "r²SCAN relaxation of a bicrystal and its third vector, in our DFT code, 2 runs (174 to 175 atoms): 60 to 280 s each on 32 vCPUs (AMD EPYC, Intel Xeon).", "r²SCAN relaxation between two leads, in our DFT code (232 atoms): 530 s on 32 vCPUs (AMD EPYC 9755).", "r²SCAN transmission in our DFT code, 2 runs (351 to 352 atoms): 386 to 470 s each on one H100.", "PBEsol transmission in our DFT code, 2 runs (351 to 352 atoms): 316 to 323 s each on one H100.", "LAK transmission in our DFT code, 2 runs (351 to 352 atoms): 419 to 471 s each on one H100."]}